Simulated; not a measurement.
{"formula": "Ba3Ca", "space_group": "Fm-3m", "property": "Bader charges", "method": {"name": "r²SCAN, with Bader's analysis of the density", "program": "our DFT code", "known_error": "In our tests on over 100 crystals, our DFT code's and VASP's mean charges of an element differed by 0.01 e in the median, and by about 0.3 e at most, in perchlorates, where our DFT code's match a calculation with all the electrons."}, "notes": ["Sites are numbered by element in the order of the structure's list, and are given only where an element's atoms differ by 0.05 e or more.", "A Bader charge is not an oxidation state: in a salt it's usually smaller, and in an alloy it also counts how the atoms share the space.", "Our own script averages the atoms' charges, and gives any maximum of the density on a bond between two like atoms of a non-metal or metalloid to those atoms.", "Electrons between the atoms, as in an electride, count as an atom's unless the density has a maximum there."], "caution": "The crystal's structure or ground state is in some doubt; see the notes after the results.", "structure": {"cell": {"a": 9.807}, "sites": [["Ba", "4a", 0, 0, 0], ["Ba", "8c", 0.25, 0.25, 0.25], ["Ca", "4b", 0.5, 0.5, 0.5]], "relaxed_in": "r²SCAN", "starting_structure": "a calculated one from the Alexandria database"}, "values": {"mean_charges_e": {"Ba": 0.39, "Ca": -1.16}, "charges_of_unlike_sites_e": {"Ba1": 0.17, "Ba2": 0.49}, "mean_basin_volumes_Å3": {"Ba": 52.6, "Ca": 78.0}}, "ground_state": {"method": "r²SCAN", "program": "our DFT code", "energy_above_hull_meV_per_atom": 28, "magnetic_order": "none", "kind_of_order_is_decided_in_this_method": false}, "notes_on_the_results": {"notes": ["The remaining notes are on the crystal's structure and ground state.", "Learned potentials relaxed some other structures of this formula and put them higher, and DFT didn't calculate them, so one may still be lower.", "A rougher run with a net moment of 1 μB held in the primitive cell lay 6.7 meV per atom lower, so a state with moments probably lies lower."]}, "run_times": {"this_property": ["Our DFT code, r²SCAN single point with Bader charges (4 atoms, 1,024 k-points): 19 s on 4 vCPUs (Intel Xeon)."]}}